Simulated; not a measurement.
{"material": "Ru(0001) on V-ended V₂AlC(0001) (211 MAX structure)", "family": "metal films on ceramics with which they would react", "design": {"metal": "Ru(0001)", "substrate": "V2AlC(0001):V"}, "interface": "Ru(0001) on V-ended V₂AlC(0001) (211 MAX structure)", "metal_structure": "hcp", "model": "A clean film on a clean face, at 0 K. It is strained to a common cell with at least six of its atoms to a layer, and never to a smaller one or a multiple of that, even where the two lattices match, so it usually meets the face at many different sites. The work of adhesion is the work to part them, or twice the metal's surface energy if that is less. The contact angle follows from it by the Young–Dupré equation.", "method": "r²SCAN+rVV10 with PAW at 450 eV, in the DFT code. The learned potential PET-MAD searched for the face's reconstruction and the film's placing, and DFT relaxed the lowest that it found, with the ceramic's lower half held and the film's outer layers rigid. There is no dipole correction. Each material's crystal and surface energy, and an insulator's band edges, were calculated once beforehand, and aren't among this design's timed runs.", "check_against_measurements": {"summary": "This method failed its check. On 45 pairs that would react, changes in the work of adhesion were 1.3 J/m² from those of liquid drops, mostly read at second hand, where 0.45 was allowed and predicting none gives 0.94. Under half of the large changes had the right sign. The drops' works were divided by 0.78, for temperature. A real drop lies on the products of its reaction, while this film lies on the unreacted crystal. The angle was not scored, and the height and any barrier are unchecked.", "properties": {}}, "known_limit": "The work to part is the strained film's, while the metal's surface energy is the unstrained one. The contact angle, the cap on the work of adhesion and any interface energy therefore mix the two, and may be biased where the strain changes the film's area by over 5%, as it does in this cell. The size of that bias wasn't calculated.", "warnings": ["This face's ending names its highest atoms, or an ionic crystal's highest cation, which needn't make up its whole outer plane."], "work_of_adhesion_J_per_m2": 6.14, "work_to_part_J_per_m2": 6.14, "work_to_part_before_sides_relax_J_per_m2": 6.54, "work_to_part_by_PET_MAD_J_per_m2": 5.54, "given_back_as_sides_relax_J_per_m2": {"film": 0.23, "ceramic": 0.17}, "contact_angle_degrees": 27, "metal_surface_energy_J_per_m2": 3.24, "ceramic_surface_energy_mean_of_both_faces_J_per_m2": 2.72, "first_layer_above_highest_ceramic_atom_angstrom": 2.12, "first_layer_to_nearest_ceramic_atom": {"Ru–Al": {"least_angstrom": 6.61, "mean_angstrom": 6.65, "film_atoms": 13, "film_atoms_near_the_least": 13, "near_means_within_angstrom": 0.35}, "Ru–V": {"least_angstrom": 2.27, "mean_angstrom": 2.43, "film_atoms": 13, "film_atoms_near_the_least": 13, "near_means_within_angstrom": 0.35}, "Ru–C": {"least_angstrom": 3.31, "mean_angstrom": 3.44, "film_atoms": 13, "film_atoms_near_the_least": 13, "near_means_within_angstrom": 0.35}}, "in_the_top_angstrom_of_a_cell_of_the_bare_face": "1 V", "area_angstrom2": 86.2, "film_principal_strains": [0.0265, 0.0265], "angle_as_laid_between_film_shortest_in_plane_bond_and_face_shortest_repeat_degrees": 16.1, "k_mesh": [3, 3, 1], "crystals": ["V₂AlC is indexed in P63/mmc, with a = 2.880 Å, c = 13.098 Å, as DFT relaxed it. It started from the Materials Project's entry mp-1025497, which PET-MAD relaxed first."], "structure_relaxed_by_PET_MAD": {"cell_angstrom": [[-8.64, -4.988, 0.0], [0.0, -9.977, 0.0], [0.0, 0.0, 30.529]], "elements": ["Al", "Al", "Al", "Al", "Al", "Al", "Al", "Al", "Al", "Al", "Al", "Al", "V", "V", "V", "V", "V", "V", "V", "V", "V", "V", "V", "V", "C", "C", "C", "C", "C", "C", "C", "C", "C", "C", "C", "C", "V", "V", "V", "V", "V", "V", "V", "V", "V", "V", "V", "V", "Al", "Al", "Al", "Al", "Al", "Al", "Al", "Al", "Al", "Al", "Al", "Al", "V", "V", "V", "V", "V", "V", "V", "V", "V", "V", "V", "V", "C", "C", "C", "C", "C", "C", "C", "C", "C", "C", "C", "C", "V", "V", "V", "V", "V", "V", "V", "V", "V", "V", "V", "V", "Ru", "Ru", "Ru", "Ru", "Ru", "Ru", "Ru", "Ru", "Ru", "Ru", "Ru", "Ru", "Ru", "Ru", "Ru", "Ru", "Ru", "Ru", "Ru", "Ru", "Ru", "Ru", "Ru", "Ru", "Ru", "Ru", "Ru", "Ru", "Ru", "Ru", "Ru", "Ru", "Ru", "Ru", "Ru", "Ru", "Ru", "Ru", "Ru", "Ru", "Ru", "Ru", "Ru", "Ru", "Ru", "Ru", "Ru", "Ru", "Ru", "Ru", "Ru", "Ru"], "positions_angstrom": [[-7.199, -10.809, 5.5], [-5.759, -8.315, 5.5], [-7.199, -5.821, 5.5], [-2.879, -8.315, 5.5], [-4.319, -5.821, 5.5], [-5.759, -3.327, 5.5], [-1.439, -5.821, 5.5], [-2.879, -3.327, 5.5], [-4.319, -10.809, 5.5], [-8.639, -8.315, 5.5], [-1.439, -0.832, 5.5], [-8.639, -13.303, 5.5], [-5.76, -11.639, 7.651], [-4.32, -9.145, 7.651], [-5.76, -6.651, 7.651], [-1.44, -9.145, 7.651], [-2.88, -6.651, 7.651], [-4.32, -4.157, 7.651], [-0.0, -6.651, 7.651], [-1.44, -4.157, 7.651], [-2.88, -11.639, 7.651], [-7.2, -9.145, 7.651], [-0.0, -1.663, 7.651], [-7.2, -14.133, 7.651], [-7.2, -12.471, 8.779], [-5.76, -9.977, 8.779], [-7.2, -7.482, 8.779], [-2.88, -9.977, 8.779], [-4.32, -7.482, 8.779], [-5.76, -4.988, 8.779], [-1.44, -7.482, 8.779], [-2.88, -4.988, 8.779], [-4.32, -2.494, 8.779], [-0.0, -4.988, 8.779], [-1.44, -2.494, 8.779], [-0.0, -0.0, 8.779], [-7.2, -10.808, 9.905], [-5.76, -8.314, 9.905], [-7.2, -5.82, 9.905], [-2.88, -8.314, 9.905], [-4.32, -5.82, 9.905], [-5.76, -3.326, 9.905], [-1.44, -5.82, 9.905], [-2.88, -3.326, 9.905], [-4.32, -10.808, 9.905], [0.0, -3.326, 9.905], [-1.44, -0.831, 9.905], [0.0, -8.314, 9.905], [-5.757, -11.64, 12.074], [-4.324, -9.143, 12.074], [-5.769, -6.653, 12.073], [-1.442, -9.143, 12.078], [-2.886, -6.65, 12.07], [-4.322, -4.156, 12.068], [0.001, -6.656, 12.074], [-1.442, -4.162, 12.068], [-2.88, -1.66, 12.072], [-7.203, -9.151, 12.073], [-0.006, -1.667, 12.077], [-7.202, -4.16, 12.078], [-7.184, -10.831, 14.254], [-5.778, -8.318, 14.257], [-7.217, -5.837, 14.254], [-2.886, -8.296, 14.249], [-4.34, -5.813, 14.25], [-5.748, -3.331, 14.252], [-1.443, -5.834, 14.251], [-2.873, -3.324, 14.248], [-4.304, -10.797, 14.258], [-0.009, -3.347, 14.254], [-1.447, -0.826, 14.256], [0.008, -8.316, 14.254], [-7.166, -12.478, 15.381], [-5.744, -9.978, 15.395], [-7.226, -7.526, 15.385], [-2.885, -9.95, 15.384], [-4.357, -7.451, 15.358], [-5.764, -4.981, 15.361], [-1.457, -7.472, 15.366], [-2.891, -4.985, 15.334], [-4.282, -2.486, 15.349], [-0.01, -5.029, 15.352], [-1.438, -2.515, 15.353], [-0.008, -0.01, 15.376], [-5.685, -11.648, 16.513], [-4.315, -9.078, 16.493], [-5.837, -6.618, 16.511], [-1.429, -9.129, 16.505], [-2.932, -6.621, 16.512], [-4.303, -4.132, 16.514], [0.002, -6.709, 16.518], [-1.451, -4.198, 16.51], [-2.823, -1.648, 16.525], [-7.231, -9.237, 16.5], [-0.011, -1.683, 16.52], [-7.213, -4.162, 16.506], [-6.465, -11.434, 18.727], [-8.374, -13.379, 18.657], [-7.67, -15.998, 18.677], [-6.987, -18.624, 18.742], [-10.334, -15.301, 18.669], [-9.715, -17.917, 18.656], [-9.017, -20.574, 18.672], [-12.413, -17.254, 18.683], [-11.654, -19.892, 18.647], [-10.956, -22.608, 18.664], [-14.355, -19.148, 18.644], [-13.57, -21.849, 18.702], [-13.009, -14.613, 18.748], [-7.48, -20.228, 20.798], [-9.45, -12.186, 20.784], [-8.802, -14.895, 20.786], [-8.161, -17.561, 20.796], [-11.442, -14.133, 20.785], [-10.821, -16.83, 20.794], [-10.136, -19.482, 20.801], [-13.477, -16.091, 20.808], [-12.785, -18.764, 20.802], [-12.08, -21.414, 20.802], [-6.806, -13.004, 20.785], [-6.109, -15.68, 20.784], [-14.083, -23.346, 20.805], [-6.358, -11.445, 22.901], [-8.352, -13.364, 22.901], [-7.687, -16.05, 22.901], [-7.023, -18.736, 22.901], [-10.346, -15.282, 22.901], [-9.681, -17.968, 22.901], [-9.017, -20.654, 22.901], [-12.34, -17.201, 22.901], [-11.675, -19.887, 22.901], [-11.01, -22.573, 22.901], [-14.333, -19.12, 22.901], [-13.669, -21.806, 22.901], [-13.004, -14.515, 22.901], [-7.466, -20.271, 25.028], [-9.46, -12.213, 25.028], [-8.795, -14.899, 25.028], [-8.13, -17.585, 25.028], [-11.454, -14.131, 25.028], [-10.789, -16.817, 25.028], [-10.124, -19.503, 25.028], [-13.447, -16.05, 25.028], [-12.783, -18.736, 25.028], [-12.118, -21.422, 25.028], [-6.801, -12.98, 25.028], [-6.137, -15.666, 25.028], [-14.112, -23.34, 25.028]]}, "structure_relaxed_by_DFT": {"cell_angstrom": [[-8.64, -4.988, 0.0], [0.0, -9.977, 0.0], [0.0, 0.0, 30.529]], "elements": ["Al", "Al", "Al", "Al", "Al", "Al", "Al", "Al", "Al", "Al", "Al", "Al", "V", "V", "V", "V", "V", "V", "V", "V", "V", "V", "V", "V", "C", "C", "C", "C", "C", "C", "C", "C", "C", "C", "C", "C", "V", "V", "V", "V", "V", "V", "V", "V", "V", "V", "V", "V", "Al", "Al", "Al", "Al", "Al", "Al", "Al", "Al", "Al", "Al", "Al", "Al", "V", "V", "V", "V", "V", "V", "V", "V", "V", "V", "V", "V", "C", "C", "C", "C", "C", "C", "C", "C", "C", "C", "C", "C", "V", "V", "V", "V", "V", "V", "V", "V", "V", "V", "V", "V", "Ru", "Ru", "Ru", "Ru", "Ru", "Ru", "Ru", "Ru", "Ru", "Ru", "Ru", "Ru", "Ru", "Ru", "Ru", "Ru", "Ru", "Ru", "Ru", "Ru", "Ru", "Ru", "Ru", "Ru", "Ru", "Ru", "Ru", "Ru", "Ru", "Ru", "Ru", "Ru", "Ru", "Ru", "Ru", "Ru", "Ru", "Ru", "Ru", "Ru", "Ru", "Ru", "Ru", "Ru", "Ru", "Ru", "Ru", "Ru", "Ru", "Ru", "Ru", "Ru"], "positions_angstrom": [[-7.199, -10.809, 5.5], [-5.759, -8.315, 5.5], [-7.199, -5.821, 5.5], [-2.879, -8.315, 5.5], [-4.319, -5.821, 5.5], [-5.759, -3.327, 5.5], [-1.439, -5.821, 5.5], [-2.879, -3.327, 5.5], [-4.319, -10.809, 5.5], [-8.639, -8.315, 5.5], [-1.439, -0.832, 5.5], [-8.639, -13.303, 5.5], [-5.76, -11.639, 7.651], [-4.32, -9.145, 7.651], [-5.76, -6.651, 7.651], [-1.44, -9.145, 7.651], [-2.88, -6.651, 7.651], [-4.32, -4.157, 7.651], [-0.0, -6.651, 7.651], [-1.44, -4.157, 7.651], [-2.88, -11.639, 7.651], [-7.2, -9.145, 7.651], [-0.0, -1.663, 7.651], [-7.2, -14.133, 7.651], [-7.2, -12.471, 8.779], [-5.76, -9.977, 8.779], [-7.2, -7.482, 8.779], [-2.88, -9.977, 8.779], [-4.32, -7.482, 8.779], [-5.76, -4.988, 8.779], [-1.44, -7.482, 8.779], [-2.88, -4.988, 8.779], [-4.32, -2.494, 8.779], [-0.0, -4.988, 8.779], [-1.44, -2.494, 8.779], [-0.0, -0.0, 8.779], [-7.2, -10.808, 9.905], [-5.76, -8.314, 9.905], [-7.2, -5.82, 9.905], [-2.88, -8.314, 9.905], [-4.32, -5.82, 9.905], [-5.76, -3.326, 9.905], [-1.44, -5.82, 9.905], [-2.88, -3.326, 9.905], [-4.32, -10.808, 9.905], [0.0, -3.326, 9.905], [-1.44, -0.831, 9.905], [0.0, -8.314, 9.905], [-5.754, -11.634, 12.052], [-4.328, -9.138, 12.054], [-5.773, -6.653, 12.051], [-1.443, -9.137, 12.056], [-2.89, -6.647, 12.044], [-4.323, -4.15, 12.043], [0.005, -6.654, 12.049], [-1.441, -4.158, 12.043], [-2.883, -1.65, 12.049], [-7.203, -9.148, 12.052], [-0.009, -1.662, 12.054], [-7.202, -4.159, 12.056], [-7.186, -10.824, 14.208], [-5.789, -8.31, 14.22], [-7.227, -5.83, 14.212], [-2.892, -8.288, 14.2], [-4.346, -5.805, 14.196], [-5.754, -3.32, 14.204], [-1.447, -5.83, 14.191], [-2.878, -3.31, 14.19], [-4.311, -10.781, 14.22], [-0.013, -3.335, 14.205], [-1.454, -0.814, 14.211], [0.007, -8.31, 14.211], [-7.16, -12.472, 15.346], [-5.753, -9.968, 15.349], [-7.24, -7.523, 15.348], [-2.896, -9.934, 15.346], [-4.361, -7.43, 15.299], [-5.766, -4.978, 15.314], [-1.456, -7.457, 15.319], [-2.894, -4.977, 15.276], [-4.282, -2.482, 15.297], [-0.024, -5.026, 15.29], [-1.453, -2.506, 15.308], [-0.017, -0.0, 15.342], [-5.674, -11.638, 16.481], [-4.332, -9.043, 16.464], [-5.844, -6.618, 16.471], [-1.441, -9.108, 16.455], [-2.927, -6.609, 16.465], [-4.302, -4.13, 16.457], [0.012, -6.693, 16.472], [-1.463, -4.194, 16.444], [-2.839, -1.636, 16.483], [-7.253, -9.245, 16.463], [-0.036, -1.672, 16.483], [-7.208, -4.168, 16.46], [-6.481, -11.438, 18.63], [-8.371, -13.4, 18.58], [-7.655, -15.991, 18.596], [-6.948, -18.615, 18.641], [-10.282, -15.308, 18.597], [-9.701, -17.942, 18.58], [-9.018, -20.575, 18.594], [-12.403, -17.27, 18.607], [-11.643, -19.888, 18.581], [-10.968, -22.638, 18.58], [-14.346, -19.13, 18.573], [-13.553, -21.866, 18.613], [-12.973, -14.639, 18.649], [-7.474, -20.24, 20.727], [-9.45, -12.195, 20.709], [-8.783, -14.904, 20.721], [-8.133, -17.576, 20.723], [-11.436, -14.147, 20.723], [-10.81, -16.837, 20.723], [-10.124, -19.487, 20.742], [-13.464, -16.088, 20.742], [-12.78, -18.764, 20.742], [-12.08, -21.429, 20.74], [-6.8, -12.995, 20.718], [-6.1, -15.684, 20.712], [-14.073, -23.354, 20.736], [-6.352, -11.451, 22.784], [-8.346, -13.37, 22.784], [-7.681, -16.055, 22.784], [-7.016, -18.742, 22.784], [-10.34, -15.288, 22.784], [-9.675, -17.974, 22.784], [-9.01, -20.66, 22.784], [-12.333, -17.207, 22.784], [-11.669, -19.893, 22.784], [-11.004, -22.579, 22.784], [-14.327, -19.125, 22.784], [-13.663, -21.811, 22.784], [-12.998, -14.521, 22.784], [-7.46, -20.276, 24.912], [-9.454, -12.218, 24.912], [-8.789, -14.904, 24.912], [-8.124, -17.59, 24.912], [-11.447, -14.137, 24.912], [-10.783, -16.823, 24.912], [-10.118, -19.509, 24.912], [-13.441, -16.056, 24.912], [-12.776, -18.742, 24.912], [-12.112, -21.428, 24.912], [-6.795, -12.986, 24.912], [-6.13, -15.672, 24.912], [-14.106, -23.346, 24.912]]}, "notes_on_the_results": {"warnings": ["The ceramic itself would cleave for less than the work of adhesion, at 5.44 J/m².", "By PET-MAD's energies of known phases, these two would react, by 0.28 eV an atom. This is their contact before any new phase has grown."]}, "run_times": ["search of a film's placings with PET-MAD (148 atoms): 42 s on 16 vCPUs (Intel Xeon).", "r²SCAN+rVV10 relaxation of a slab, 5 runs (52 to 148 atoms): 31 to 377 s each on 16 vCPUs (AMD EPYC)."]}